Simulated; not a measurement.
{"formula": "FeRh4Zn2In", "space_group": "P4/mmm", "property": "magnetic ground state among collinear orders", "method": {"name": "r²SCAN", "program": "dft", "known_error": "On metals of V to Ni other than oxides and halides in our tests, it told rightly whether a magnet has a net moment or is an antiferromagnet in 82 of 96, made strong magnets' net moments 14% too large on average, and gave moments to 13 of 22 that have no magnetic order. Its competing phases and elements may have used any of our builds. Put on one zero, their energies agreed within 0.13 meV per atom in nine of ten, but about one magnetic run in fifty ended in another state."}, "notes": ["The moments are spins alone, and a site's is that within a sphere whose radius is about 0.4 of its atom's shortest bond.", "The polarisation is averaged over about 0.1 eV.", "Moments that are too large can reverse the polarisation's sign, as they do in iron.", "r²SCAN puts the magnetic metals Cr, Fe and Co too low in energy beside many of their compounds, so one that has been made can seem unstable, most of all where that element is among its competing phases.", "In our tests r²SCAN made most magnetic metals' net moments too large, a few by over half. A weak moment can be several times too large, and even a large one may not be real."], "caution": "Some of these results are doubtful; see the notes after them.", "structure": {"cell": {"a": 4.286, "c": 6.14}, "sites": [["Fe", "1a", 0, 0, 0], ["Rh", "4i", 0, 0.5, 0.2383], ["Zn", "1b", 0, 0, 0.5], ["Zn", "1c", 0.5, 0.5, 0], ["In", "1d", 0.5, 0.5, 0.5]], "relaxed_in": "r²SCAN", "starting_structure": "a calculated one from the Open Quantum Materials Database"}, "values": {"magnetic_order": "ferromagnetic", "kind_of_order_is_decided_in_this_method": true, "net_moment_μB_per_formula_unit": 4.56, "magnetisation_T": 0.47, "site_moments_μB": {"Fe": 3.46, "Rh": 0.34}, "spin_polarisation_at_fermi_level_percent": 13, "list_of_orders": [{"order": "parallel spins", "energy_meV_per_magnetic_atom": 0}, {"order": "spins opposed in none of the Fe–Fe pairs at 4.29 Å and half at 6.14 Å", "energy_meV_per_magnetic_atom": 37}, {"order": "spins opposed in none of the Fe–Fe pairs at 4.29 Å and all at 6.14 Å", "energy_meV_per_magnetic_atom": 82}, {"order": "spins opposed in half of the Fe–Fe pairs at 4.29 Å and none at 6.14 Å", "energy_meV_per_magnetic_atom": 86}, {"order": "spins opposed in all of the Fe–Fe pairs at 4.29 Å and none at 6.14 Å", "energy_meV_per_magnetic_atom": 108}]}, "ground_state": {"method": "r²SCAN", "program": "dft", "energy_above_hull_meV_per_atom": 25}, "notes_on_the_results": {"notes": ["By their coarse meshes of k-points, the list's energies can be several meV off.", "This is the lowest state found from nine collinear starts. The list's distances and energies, per Fe, are from rougher runs with fewer k-points, on the structure relaxed from parallel spins. With the two compared states relaxed and with the full k-points, the best other state lies 12.2 meV per Fe higher. The best other state turns over less often than the simplest orders do, as with two layers up and two down, or unevenly, as with one spin in four. Against parallel spins, the lowest of the simplest lies at +55 meV per Fe with the full k-points. The list leaves out further states, from +96 up."]}}